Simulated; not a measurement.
{"formula": "Cs4Mg2PbSn", "space_group": "Amm2", "property": "refractive index and optical absorption", "method": {"name": "r²SCAN by independent particles, moved to HSE06's gap, without excitons, local fields, phonons or spin–orbit coupling", "program": "dft", "known_error": "In our tests on 54 crystals with direct gaps over 1.2 eV, it missed the refractive index measured below the gap by 3% on average, while Abbe numbers were about a quarter too high, and absorption near the edge was often only half the measured."}, "notes": ["If p, d or f levels of Pb form a band edge, spin–orbit coupling mixes them, which can brighten a weak or forbidden transition, though not one that parity forbids, and can shrink the spread between polarisations.", "The remaining notes are on the crystal's structure and ground state.", "Without spin–orbit coupling, the gap in r²SCAN of a compound of Pb, Bi or Po can be far wider than the real one, as it is in PbTe and Bi₂Te₃."], "structure": {"cell": {"a": 6.953, "b": 12.219, "c": 9.142}, "sites": [["Cs", "4d", 0, 0.1669, 0], ["Cs", "4e", 0.5, 0.1688, 0.2738], ["Mg", "4c", 0.2513, 0, 0.6402], ["Pb", "2a", 0, 0, 0.3969], ["Sn", "2b", 0.5, 0, 0.8794]], "relaxed_in": "r²SCAN", "starting_structure": "a calculated one from the Open Quantum Materials Database"}, "values": {"refractive_index_at_long_wavelengths": 3.25, "electronic_permittivity": 10.6, "refractive_index_at_589_nm": 2.91, "refractive_index_at_589_nm_by_polarisation": {"along a": 2.93, "along b": 2.3, "along c": 3.5}, "birefringence_at_long_wavelengths": 0.62, "birefringence_at_589_nm": 1.205, "abbe_number": null, "onset_of_direct_absorption_at_1_per_μm_eV": 0.94, "onset_above_band_gap_eV": 0.42, "onset_of_direct_absorption_at_10_per_μm_eV": 1.38, "direct_absorption_at_589_nm_per_μm": 67, "efficiency_of_an_ideal_solar_cell_0.5_μm_thick_by_direct_absorption_percent": 13.1}, "ground_state": {"method": "r²SCAN", "program": "dft", "energy_above_hull_meV_per_atom": 0, "magnetic_order": "none"}, "notes_on_the_results": {"notes": ["Every transition is moved up by 0.04 eV, which makes the least direct gap 0.52 eV, as in HSE06. That is also its band gap.", "The transition across r²SCAN's least direct gap, at Γ, is forbidden or nearly so: its Kane energy 2|p|²/m is under 0.01 eV. The first transition at that point whose mean Kane energy is 1 eV or more lies 0.39 eV higher.", "Direct absorption that is under 1 per μm, but can still matter in a thick piece, begins at the least direct gap of 0.52 eV.", "Some polarisation reaches 1 per μm at 0.60 eV, and at 1.01 eV all of them do, a spread of 0.42 eV. By axis, it is first reached at 0.94 eV along a, 0.60 eV along b and 1.01 eV along c. In between, the strongest absorption falls back to 1.7 per μm, at 0.93 eV.", "Up to 8 eV, the mean ε₂, smoothed by 0.1 eV, has peaks of 18 at 2.0 eV and 7.2 at 3.7 eV.", "Light of 589 nm lies above the direct gap, so the index there is the real part of a complex one, which we haven't tested and which can change fast with the wavelength. The mean index doesn't rise from 656 nm to 486, where it is 3.89 and 1.85, so it has no Abbe number.", "Sunlight (AM1.5G) offers 66.0 mA/cm² above the band gap of 0.52 eV, of which a film 500 nm thick on a mirror, with no reflection at its front, absorbs 55.1. With only the radiative loss of a perfect absorber with that gap, a film's efficiency would be 13.1%.", "Spin–orbit coupling, which is left out, narrows the band gap by 0.07 eV, but hardly changes the least direct one.", "The onsets share the error of HSE06's gap. In our tests on 27 semiconductors to which it gave under 1 eV, HSE06 missed the measured gap by 0.2 eV on average."]}, "run_times": {"this_property": ["HSE06 single point with band energies (8 atoms, 36 k-points, bands at 5 k-points): 37 s on 16 vCPUs (Intel Xeon).", "r²SCAN single point with independent-particle optics (8 atoms, 105 k-points, 106 bands, k·p interpolation between the k-points): 2.5 min on 4 vCPUs (Intel Xeon).", "r²SCAN single point with independent-particle optics (8 atoms, 105 k-points, 1 k-point for the optics, 13 empty bands): 54 s on 4 vCPUs (Intel Xeon).", "Together these used 23 vCPU-minutes."]}}